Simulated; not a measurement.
{"formula": "BaPtTeO6", "space_group": "P312", "property": "elastic stiffness", "method": {"name": "r²SCAN, from the stresses under strains of about 1% with the atoms relaxed, at 0 K", "program": "dft", "known_error": "In our tests of r²SCAN on semiconductors and insulators without moments, the bulk modulus was typically 6% from the measured one (167 crystals), and the shear modulus 4%, mostly too high (57)."}, "notes": ["The constants are the independent ones, in Voigt's notation, with x along a and y in the plane of a and b.", "The first three moduli are a polycrystal's, as Hill's means of Reuss's and Voigt's bounds, and they give the sound speeds and the Debye temperature. The hydrostatic bulk modulus is a single crystal's, in the limit of zero pressure. The minimum conductivity is Cahill's estimate of what vibrations alone would carry in the same solid fully disordered, at high temperature, and isn't the crystal's.", "An elastically stable crystal can still have unstable vibrations.", "The values leave out spin–orbit coupling.", "The remaining notes are on the crystal's structure and ground state.", "In our tests on compounds of Rh, Ir, Pd, Pt or Au with oxygen or a halogen, the gap in r²SCAN was typically 30 to 50% narrower than HSE06's, which may itself be too wide.", "With spin–orbit coupling a gap in r²SCAN is usually too narrow, so it needn't be nearer the real one than the gap without."], "structure": {"cell": {"a": 5.255, "c": 5.831}, "sites": [["Ba", "1a", 0, 0, 0], ["Pt", "1d", "1/3", "2/3", 0.5], ["Te", "1f", "2/3", "1/3", 0.5], ["O", "6l", 0.3773, 0.01, 0.6865]], "relaxed_in": "r²SCAN", "starting_structure": "a calculated one, made by putting other elements into a structure from the Materials Project or the Crystallography Open Database and relaxing it with the learned potential PET-OMat"}, "values": {"bulk_modulus_GPa": 103, "shear_modulus_GPa": 40.6, "young_modulus_GPa": 108, "poisson_ratio": 0.33, "elastically_stable": true, "elastic_constants_GPa": {"C11": 201, "C12": 109, "C13": 59.9, "C33": 122, "C44": 36.6, "C15": -13.7}, "density_g_per_cm3": 6.62, "hydrostatic_bulk_modulus_GPa": 97.3, "bulk_modulus_bounds_GPa": [97.3, 109], "shear_modulus_bounds_GPa": [37.8, 43.4], "universal_anisotropy_index": 0.86, "bulk_over_shear_modulus": 2.54, "young_moduli_along_x_y_z_GPa": [123, 123, 98.4], "linear_compressibilities_along_x_y_z_per_TPa": [2.03, 2.03, 6.23], "longitudinal_sound_speed_km_per_s": 4.87, "transverse_sound_speed_km_per_s": 2.48, "mean_sound_speed_km_per_s": 2.78, "debye_temperature_K": 331, "minimum_lattice_thermal_conductivity_W_per_m_K": 0.88}, "ground_state": {"method": "r²SCAN", "program": "dft", "energy_above_hull_meV_per_atom": 0, "magnetic_order": "none"}, "run_times": {"this_property": ["r²SCAN relaxation in a fixed cell for the elastic constants, 4 runs (9 atoms, 150 k-points, 5 steps): 12 to 15 s each on 16 vCPUs (AMD EPYC), summing to 56 s.", "r²SCAN relaxation in a fixed cell for the elastic constants (9 atoms, 150 k-points, 2 steps): 12 s on 4 vCPUs (AMD EPYC).", "Together these used 16 vCPU-minutes."]}}